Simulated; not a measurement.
{"subject": "A step of wet etching: the Ge–Ge bond of GeH(GeH₃)F–GeH₃, attacked in water by HF, with 3 further water molecules", "context": "The cluster is a free molecule that stands for one site of germanium, with no lattice to hold it. The etchant is met in dilute HF. Clusters and etchants are crossed systematically, so this needn't be a workable etch, and one step's rate isn't a film's etch rate.", "cluster_smiles": "[F][GeH:1]([GeH3])[GeH3:2]", "etchant_smiles": "[FH:3]", "numbered_atoms": "1 is the centre, 2 leaves it, and 3 or an atom like it attacks. Protons on N, O, S and halogens are free to move, so the names are of the starting forms.", "total_charge": 0, "method": {"search": "A learned potential (OrbMol-v2), with a correction for the solvent that we fitted to DFT, searched at random for the complexes, intermediates and saddles, with protons passing directly or by way of the other molecules. It kept only paths on which the named etchant breaks the named bond, though a water may bind the centre too, and which leave the cluster's other bonds whole. So an attack by another of the molecules, on another bond or on a capping group may be faster. Most of that search ran on a quicker network that we taught to copy the potential, which then refined the lowest. All structures are closed shells, so no path by way of radicals, or of the solid's own electrons and holes, was searched.", "structures_and_vibrations": "B3LYP-D4 in PySCF, in a C-PCM continuum of water with SMD's radii (but at least 2 Å for metals), then converged the lowest candidates, followed each saddle downhill to both its ends by relaxations in short steps, and gave the vibrations, by differences of its forces. Its basis is def2-SVP on H to F, and def2-TZVP on heavier atoms without the main groups' f functions, with diffuse functions on N, chalcogens and halogens. Every structure, vibration and energy here is from DFT or beyond. ", "energies": "Final energies are single points by PySCF, in the def2-TZVPD basis with density fitting, in SMD's continuum of water at 25 °C, with SMD18's radii for Br and I and at least 2 Å for each metal. Elements past Kr have def2's scalar-relativistic core potentials, and there is no other relativity, no spin–orbit coupling and no counterpoise correction. The second continuum is C-PCM, with 1.2 times the van der Waals radii (1.32 Å for H, and at least 2.4 Å for metals) and no surface tensions. The values in a vacuum are on the same structures. There most ions with two or more negative charges don't bind their last electrons, which only the basis holds in. CCSD(T) is a composite estimate of its basis limit in a vacuum, with ωB97M-V's solvation energy added: Hartree–Fock in quadruple zeta, MP2's correlation extrapolated from triple and quadruple zeta (both by PySCF), and Psi4's DLPNO-CCSD(T) less its local MP2 in triple zeta, with its normal cut-offs, but for a tight one on pairs and looser ones on triples. The bases are jun-cc-pV(n+d)Z for H, B to F and Al to Cl, cc-pwCVnZ for the d block, and aug-cc-pwCVnZ less its highest diffuse shell for the heavier p block, with core potentials from Cu on. The d block's outer cores and the heavier p block's d shells are correlated, and other cores are frozen. On 14 small reactions of ours, the local approximation was 0.014 eV (0.6% of their mean size) from canonical CCSD(T) on average, and at most 0.04 eV (3%), and bound every complex a little too weakly.", "charges_and_bond_orders": "Charges, Wiberg's bond orders (both in intrinsic atomic orbitals) and frontier levels are ωB97M-V's in SMD. Atoms are numbered by their lines in that point's own structure, and angles are in degrees.", "free_energies": "A free energy adds to each method's energy the zero-point and thermal terms of a rigid rotor and harmonic oscillator, with Grimme's free-rotor entropy for soft modes, at 1 mol/L. Each state is the lowest arrangement that was found for it, with no symmetry number or entropy of conformers, so values are for one bond. Changes of conformer and of hydrogen bonds, the moves of protons away from an intermediate's centre or within the reactants' and products' complexes, and a metal's uptake of water are all taken to be fast.", "barriers_and_rates": "The barrier is the largest rise in free energy along the path, from the separate reactants, their complex, or any intermediate that is reached before that rise's top. B3LYP-D4, with estimated thermal terms, judges which minima off the path are so reached. But where such a minimum seemed deep enough to raise the barrier, and its way in lay within about 30 kJ/mol of that top, ωB97M-V at 25 °C settles it for all methods. Every method's barrier is along the path that is lowest by ωB97M-V, which needn't be its own lowest. Rates are Eyring's, with no tunnelling or recrossing. The continuum is that of pure water at 25 °C at every temperature, which is a rough stand-in for a hot or concentrated bath, and its own entropy is counted in the energy. Bringing molecules together costs a gas's entropy here, so a barrier from the separate reactants probably grows too fast with temperature, by roughly 15 kJ/mol in 100 K, and these rates give no reliable activation energy."}, "known_errors": "These calculations missed their check against measurements, in every method. On 31 measured rates of molecules in water, ωB97M-V's barriers are 13 kJ/mol (17%) off on average, which is over a hundredfold in rate. It orders 49 of 53 clearly different pairs of molecules' rates rightly, but its differences are about as far off as the measured ones are large. Against 19 etch rates of Si, Ge and their compounds, each taken as one site's barrier, it's 27 kJ/mol (30%) off, and orders only 16 of 21 clear pairs rightly, so it doesn't predict selectivities. Its 22 activation energies are 30 kJ/mol (51%) too low on average. No molecule tested an oxidation, fluoride's attack on Si, or any bond of Si or Ge but Si–O, and nothing tested HfO₂, ZrO₂, a low-k film or any III–V compound but AlN. For bonds of Ge, ωB97M-V rightly makes SiGe slower than Si in TMAH, but with a barrier 40 kJ/mol (46%) too high. That of Ge in H₂O₂ is 57 (83%) too high, which wrongly makes it slower than Si there, though it really etches far faster. In our own tests, three new searches in place of the one, with an earlier and less thorough way of following them up, moved 102 barriers by 4 kJ/mol (6%) on average, 13 of them by over 10, and by at most 26. Converging and vibrating the structures again in a triple-zeta basis on every atom moved 21 smaller cases' barriers by 1.2 kJ/mol (1.4%) on average, and by at most 4. The forces leave out the grid's response. Adding it, on a finer grid, moved 34 structures' free energies by 0.3 kJ/mol on average (0.4% of a typical barrier), and by at most 3.", "separate_reactants": {"about": "The zero of every level is the cluster alone at 1 mol/L, and the etchant together with its waters at 1 mol/L, each in the continuum.", "cluster": {"centre": "Ge2", "centre's_charge": 0.63, "centre's_neighbours": [{"atoms": "Ge2–Ge4", "group": "GeH₃, which leaves", "length_ang": 2.442, "bond_order": 0.97, "charge": 0.28}, {"atoms": "Ge2–F1", "group": "F", "length_ang": 1.829, "bond_order": 0.57, "charge": -0.62, "hydrogen_bonds_accepted": 0, "angle_from_the_leaving_atom": 104}, {"atoms": "Ge2–Ge3", "group": "GeH₃", "length_ang": 2.442, "bond_order": 0.97, "charge": 0.28, "angle_from_the_leaving_atom": 117}, {"atoms": "Ge2–H5", "group": "H", "length_ang": 1.546, "bond_order": 0.94, "charge": -0.09, "angle_from_the_leaving_atom": 113}], "highest_filled_eV": -9.342, "lowest_empty_eV": 1.012}, "etchant_with_its_waters": {"molecules": "HF + 3 H₂O", "highest_filled_eV": -11.694}}, "mechanism": "associative: the centre takes a new group, and the bond breaks afterwards", "lowest_path_found": [{"point": "the reactants' complex", "molecules": "Ge₃H₇F + HF + 3 H₂O", "free_energy_at_25_C_kJ_per_mol": {"ωB97M-V": 25.0, "PBE0-D3(BJ)": 22.3, "r²SCAN-D4": 22.5, "LC-ωPBE-D3(BJ)": 24.7, "ωB97M-V in C-PCM": 39.2}, "energy_without_thermal_terms_by_ωB97M-V_kJ_per_mol": -28.2, "centre": "Ge2", "centre's_charge": 0.61, "centre's_neighbours": [{"atoms": "Ge2–Ge4", "group": "GeH₃, which leaves", "length_ang": 2.442, "bond_order": 0.97, "charge": 0.28}, {"atoms": "Ge2–F1", "group": "F", "length_ang": 1.847, "bond_order": 0.55, "charge": -0.58, "hydrogen_bonds_accepted": 1, "angle_from_the_leaving_atom": 104}, {"atoms": "Ge2–Ge3", "group": "GeH₃", "length_ang": 2.447, "bond_order": 0.96, "charge": 0.28, "angle_from_the_leaving_atom": 118}, {"atoms": "Ge2–H9", "group": "H", "length_ang": 1.544, "bond_order": 0.95, "charge": -0.07, "angle_from_the_leaving_atom": 114}], "imaginary_modes_counted_as_real_per_cm": ["42i"]}, {"point": "saddle 1", "what": "Between the two ends of its descents, Ge2–F5 forms, H17 moves from F5 to O6 and H20 moves from O6 to O7.", "unstable_mode_per_cm": "366i", "that_mode_mostly_changes": ["O6–H20", "O7–H20"], "free_energy_at_25_C_kJ_per_mol": {"ωB97M-V": 43.5, "PBE0-D3(BJ)": 42.0, "r²SCAN-D4": 32.9, "LC-ωPBE-D3(BJ)": 41.9, "ωB97M-V in C-PCM": 52.2}, "energy_without_thermal_terms_by_ωB97M-V_kJ_per_mol": -10.7, "note": "By ωB97M-V, with the thermal terms, it lies under a neighbouring minimum, and so is no barrier from that side.", "centre": "Ge2", "centre's_charge": 0.63, "centre's_neighbours": [{"atoms": "Ge2–Ge4", "group": "GeH₃, which leaves", "length_ang": 2.435, "bond_order": 0.97, "charge": 0.27}, {"atoms": "Ge2–F1", "group": "F", "length_ang": 1.894, "bond_order": 0.47, "charge": -0.67, "hydrogen_bonds_accepted": 0, "angle_from_the_leaving_atom": 99}, {"atoms": "Ge2–Ge3", "group": "GeH₃", "length_ang": 2.437, "bond_order": 0.97, "charge": 0.26, "angle_from_the_leaving_atom": 120}, {"atoms": "Ge2–F5", "group": "F", "length_ang": 2.33, "bond_order": 0.18, "charge": -0.65, "hydrogen_bonds_accepted": 2, "angle_from_the_leaving_atom": 82}, {"atoms": "Ge2–H9", "group": "H", "length_ang": 1.539, "bond_order": 0.94, "charge": -0.09, "angle_from_the_leaving_atom": 118}], "other_changing_bonds": [{"atoms": "F5–H17", "length_ang": 1.493, "bond_order": 0.17}, {"atoms": "O6–H17", "length_ang": 1.02, "bond_order": 0.67}, {"atoms": "O6–H20", "length_ang": 1.278, "bond_order": 0.36}, {"atoms": "O7–H20", "length_ang": 1.151, "bond_order": 0.48}]}, {"point": "intermediate 1", "what": "an adduct", "molecules": "Ge₃H₇F₂⁻ + H₃O⁺ + 2 H₂O", "free_energy_at_25_C_kJ_per_mol": {"ωB97M-V": 46.1, "PBE0-D3(BJ)": 45.6, "r²SCAN-D4": 36.6, "LC-ωPBE-D3(BJ)": 45.3, "ωB97M-V in C-PCM": 55.8}, "energy_without_thermal_terms_by_ωB97M-V_kJ_per_mol": -11.3, "centre": "Ge2", "centre's_charge": 0.63, "centre's_neighbours": [{"atoms": "Ge2–Ge4", "group": "GeH₃, which leaves", "length_ang": 2.436, "bond_order": 0.97, "charge": 0.27}, {"atoms": "Ge2–F1", "group": "F", "length_ang": 1.902, "bond_order": 0.46, "charge": -0.68, "hydrogen_bonds_accepted": 0, "angle_from_the_leaving_atom": 98}, {"atoms": "Ge2–Ge3", "group": "GeH₃", "length_ang": 2.437, "bond_order": 0.97, "charge": 0.26, "angle_from_the_leaving_atom": 120}, {"atoms": "Ge2–F5", "group": "F", "length_ang": 2.294, "bond_order": 0.2, "charge": -0.65, "hydrogen_bonds_accepted": 2, "angle_from_the_leaving_atom": 84}, {"atoms": "Ge2–H9", "group": "H", "length_ang": 1.539, "bond_order": 0.94, "charge": -0.09, "angle_from_the_leaving_atom": 118}]}, {"point": "saddle 2", "what": "Between the two ends of its descents, Ge2–Ge4 breaks.", "unstable_mode_per_cm": "31i", "that_mode_mostly_changes": ["Ge2–Ge4"], "free_energy_at_25_C_kJ_per_mol": {"ωB97M-V": 144.0, "PBE0-D3(BJ)": 145.8, "r²SCAN-D4": 138.9, "LC-ωPBE-D3(BJ)": 158.5, "ωB97M-V in C-PCM": 162.0}, "energy_without_thermal_terms_by_ωB97M-V_kJ_per_mol": 92.8, "note": "By ωB97M-V, with the thermal terms, it lies under a neighbouring minimum, and so is no barrier from that side.", "centre": "Ge2", "centre's_charge": 1.09, "centre's_neighbours": [{"atoms": "Ge2–Ge4", "group": "GeH₃, which leaves", "length_ang": 3.348, "bond_order": 0.14, "charge": -0.33}, {"atoms": "Ge2–F1", "group": "F", "length_ang": 1.819, "bond_order": 0.57, "charge": -0.61, "hydrogen_bonds_accepted": 0, "angle_from_the_leaving_atom": 166}, {"atoms": "Ge2–Ge3", "group": "GeH₃", "length_ang": 2.444, "bond_order": 0.94, "charge": 0.31, "angle_from_the_leaving_atom": 89}, {"atoms": "Ge2–F5", "group": "F", "length_ang": 1.813, "bond_order": 0.57, "charge": -0.57, "hydrogen_bonds_accepted": 1, "angle_from_the_leaving_atom": 89}, {"atoms": "Ge2–H9", "group": "H", "length_ang": 1.532, "bond_order": 0.9, "charge": -0.07, "angle_from_the_leaving_atom": 65}]}, {"point": "intermediate 2", "what": "an intermediate with the bond broken and a new group on the centre", "molecules": "Ge₂H₄F₂ + GeH₃⁻ + H₃O⁺ + 2 H₂O", "free_energy_at_25_C_kJ_per_mol": {"ωB97M-V": 144.5, "PBE0-D3(BJ)": 145.8, "r²SCAN-D4": 139.2, "LC-ωPBE-D3(BJ)": 163.5, "ωB97M-V in C-PCM": 165.9}, "energy_without_thermal_terms_by_ωB97M-V_kJ_per_mol": 94.8, "centre": "Ge2", "centre's_charge": 1.14, "centre's_neighbours": [{"atoms": "Ge2–Ge4", "group": "GeH₃, which leaves", "length_ang": 5.442, "bond_order": 0, "charge": -0.38}, {"atoms": "Ge2–F1", "group": "F", "length_ang": 1.804, "bond_order": 0.6, "charge": -0.57, "hydrogen_bonds_accepted": 1, "angle_from_the_leaving_atom": 67}, {"atoms": "Ge2–Ge3", "group": "GeH₃", "length_ang": 2.446, "bond_order": 0.93, "charge": 0.32, "angle_from_the_leaving_atom": 48}, {"atoms": "Ge2–F5", "group": "F", "length_ang": 1.815, "bond_order": 0.58, "charge": -0.56, "hydrogen_bonds_accepted": 1, "angle_from_the_leaving_atom": 93}, {"atoms": "Ge2–H9", "group": "H", "length_ang": 1.534, "bond_order": 0.92, "charge": -0.07, "angle_from_the_leaving_atom": 163}]}, {"point": "saddle 3", "what": "Between the two ends of its descents, H17 moves from O6 to Ge4 and H19 moves from O7 to O6.", "unstable_mode_per_cm": "548i", "that_mode_mostly_changes": ["O6–H19", "O7–H19"], "free_energy_at_25_C_kJ_per_mol": {"ωB97M-V": 141.7, "PBE0-D3(BJ)": 141.2, "r²SCAN-D4": 133.4, "LC-ωPBE-D3(BJ)": 158.9, "ωB97M-V in C-PCM": 162.9}, "energy_without_thermal_terms_by_ωB97M-V_kJ_per_mol": 97.4, "note": "By ωB97M-V, with the thermal terms, it lies under a neighbouring minimum, and so is no barrier from that side.", "centre": "Ge2", "centre's_charge": 1.14, "centre's_neighbours": [{"atoms": "Ge2–Ge4", "group": "GeH₃, which leaves", "length_ang": 5.636, "bond_order": 0, "charge": -0.36}, {"atoms": "Ge2–F1", "group": "F", "length_ang": 1.811, "bond_order": 0.59, "charge": -0.57, "hydrogen_bonds_accepted": 1, "angle_from_the_leaving_atom": 94}, {"atoms": "Ge2–Ge3", "group": "GeH₃", "length_ang": 2.446, "bond_order": 0.93, "charge": 0.33, "angle_from_the_leaving_atom": 51}, {"atoms": "Ge2–F5", "group": "F", "length_ang": 1.809, "bond_order": 0.59, "charge": -0.57, "hydrogen_bonds_accepted": 1, "angle_from_the_leaving_atom": 63}, {"atoms": "Ge2–H9", "group": "H", "length_ang": 1.534, "bond_order": 0.92, "charge": -0.06, "angle_from_the_leaving_atom": 159}], "other_changing_bonds": [{"atoms": "O6–H17", "length_ang": 1.023, "bond_order": 0.68}, {"atoms": "O6–H19", "length_ang": 1.217, "bond_order": 0.41}, {"atoms": "O7–H19", "length_ang": 1.204, "bond_order": 0.42}]}, {"point": "the products' complex", "molecules": "Ge₂H₆OF₂ + GeH₄ + 2 H₂O", "free_energy_at_25_C_kJ_per_mol": {"ωB97M-V": 8.8, "PBE0-D3(BJ)": 28.8, "r²SCAN-D4": 17.3, "LC-ωPBE-D3(BJ)": 16.2, "ωB97M-V in C-PCM": 16.2}, "energy_without_thermal_terms_by_ωB97M-V_kJ_per_mol": -36.1, "centre": "Ge2", "centre's_charge": 1.11, "centre's_neighbours": [{"atoms": "Ge2–Ge4", "group": "GeH₄, which leaves", "length_ang": 4.206, "bond_order": 0, "charge": 0.4}, {"atoms": "Ge2–F1", "group": "F", "length_ang": 1.846, "bond_order": 0.53, "charge": -0.64, "hydrogen_bonds_accepted": 0}, {"atoms": "Ge2–Ge3", "group": "GeH₃", "length_ang": 2.438, "bond_order": 0.94, "charge": 0.29}, {"atoms": "Ge2–F5", "group": "F", "length_ang": 1.814, "bond_order": 0.57, "charge": -0.57, "hydrogen_bonds_accepted": 1}, {"atoms": "Ge2–O8", "group": "OH₂", "length_ang": 2.375, "bond_order": 0.22, "charge": -0.74, "hydrogen_bonds_accepted": 0}, {"atoms": "Ge2–H9", "group": "H", "length_ang": 1.528, "bond_order": 0.91, "charge": -0.09}], "imaginary_modes_counted_as_real_per_cm": ["63i"]}], "barrier": {"at_25_C_kJ_per_mol": {"ωB97M-V": 144.5, "PBE0-D3(BJ)": 145.8, "r²SCAN-D4": 139.2, "LC-ωPBE-D3(BJ)": 163.5, "ωB97M-V in C-PCM": 165.9}, "range_over_the_methods_kJ_per_mol": 26.7, "that_range_as_percent_of_ωB97M-V's_barrier": 18, "by_ωB97M-V_it_runs": "from the separate reactants to intermediate 2", "its_parts_by_ωB97M-V_kJ_per_mol": {"energy_in_a_vacuum": 145.4, "the_continuum": -50.5, "zero_point_energy": 1.2, "thermal_enthalpy": 1.9, "minus_T_times_entropy": 46.5}, "the_same_rise_by_the_structures'_B3LYP-D4_kJ_per_mol": 155.4}, "rates": [{"celsius": 25, "barrier_by_ωB97M-V_kJ_per_mol": 144.5, "log10_of_the_rate_per_second_with_1_mol_per_L_of_etchant": {"ωB97M-V": -12.5, "PBE0-D3(BJ)": -12.7, "r²SCAN-D4": -11.6, "LC-ωPBE-D3(BJ)": -15.9, "ωB97M-V in C-PCM": -16.3}, "log10_of_the_dilute_rate_constant_from_the_separate_reactants_by_ωB97M-V_L_per_mol_s": -12.5}, {"celsius": 80, "barrier_by_ωB97M-V_kJ_per_mol": 153.7, "log10_of_the_rate_per_second_with_1_mol_per_L_of_etchant": {"ωB97M-V": -9.9, "PBE0-D3(BJ)": -10.1, "r²SCAN-D4": -9.1, "LC-ωPBE-D3(BJ)": -12.7, "ωB97M-V in C-PCM": -13.0}}], "another_path": {"mechanism": "direct: no adduct of the new group was found to lie on the path", "points": ["the reactants' complex", {"point": "saddle 4", "what": "Between the two ends of its descents, Ge2–F5 forms, Ge2–Ge4 breaks, H17 moves from O6 to O8, H18 moves from F5 to O6, H19 moves from O7 to Ge4 and H21 moves from O8 to O7.", "unstable_mode_per_cm": "111i", "that_mode_mostly_changes": ["Ge4–H19", "O8–H21", "O7–H19"], "free_energy_at_25_C_kJ_per_mol": {"ωB97M-V": 147.7, "PBE0-D3(BJ)": 151.4, "r²SCAN-D4": 141.2, "LC-ωPBE-D3(BJ)": 159.9, "ωB97M-V in C-PCM": 164.3}, "energy_without_thermal_terms_by_ωB97M-V_kJ_per_mol": 102.1, "centre": "Ge2", "centre's_charge": 1.1, "centre's_neighbours": [{"atoms": "Ge2–Ge4", "group": "GeH₃, which leaves", "length_ang": 3.521, "bond_order": 0.08, "charge": -0.28}, {"atoms": "Ge2–F1", "group": "F", "length_ang": 1.793, "bond_order": 0.62, "charge": -0.59, "hydrogen_bonds_accepted": 0, "angle_from_the_leaving_atom": 77}, {"atoms": "Ge2–Ge3", "group": "GeH₃", "length_ang": 2.445, "bond_order": 0.94, "charge": 0.3, "angle_from_the_leaving_atom": 80}, {"atoms": "Ge2–F5", "group": "F", "length_ang": 1.827, "bond_order": 0.56, "charge": -0.59, "hydrogen_bonds_accepted": 1, "angle_from_the_leaving_atom": 173}, {"atoms": "Ge2–H9", "group": "H", "length_ang": 1.53, "bond_order": 0.91, "charge": -0.08, "angle_from_the_leaving_atom": 77}], "other_changing_bonds": [{"atoms": "Ge4–H19", "length_ang": 2.064, "bond_order": 0.33}, {"atoms": "O7–H19", "length_ang": 1.097, "bond_order": 0.55}, {"atoms": "O7–H21", "length_ang": 1.046, "bond_order": 0.62}, {"atoms": "O8–H21", "length_ang": 1.484, "bond_order": 0.21}]}, "the products' complex"], "barrier_at_25_C_kJ_per_mol": {"ωB97M-V": 147.7, "PBE0-D3(BJ)": 151.4, "r²SCAN-D4": 141.2, "LC-ωPBE-D3(BJ)": 159.9, "ωB97M-V in C-PCM": 164.3}}, "other_minima": [{"point": "intermediate 3", "what": "an adduct", "molecules": "Ge₃H₉OF + HF + 2 H₂O", "free_energy_at_25_C_kJ_per_mol": {"ωB97M-V": 24.2, "PBE0-D3(BJ)": 29.3, "r²SCAN-D4": 25.8, "LC-ωPBE-D3(BJ)": 26.5, "ωB97M-V in C-PCM": 25.3}, "energy_without_thermal_terms_by_ωB97M-V_kJ_per_mol": -27.9, "centre": "Ge2", "centre's_charge": 0.57, "centre's_neighbours": [{"atoms": "Ge2–Ge4", "group": "GeH₃, which leaves", "length_ang": 2.436, "bond_order": 0.97, "charge": 0.29}, {"atoms": "Ge2–F1", "group": "F", "length_ang": 1.912, "bond_order": 0.46, "charge": -0.62, "hydrogen_bonds_accepted": 1, "angle_from_the_leaving_atom": 101}, {"atoms": "Ge2–Ge3", "group": "GeH₃", "length_ang": 2.44, "bond_order": 0.97, "charge": 0.28, "angle_from_the_leaving_atom": 119}, {"atoms": "Ge2–O8", "group": "OH₂", "length_ang": 2.511, "bond_order": 0.17, "charge": -0.76, "hydrogen_bonds_accepted": 0, "angle_from_the_leaving_atom": 85}, {"atoms": "Ge2–H9", "group": "H", "length_ang": 1.535, "bond_order": 0.94, "charge": -0.08, "angle_from_the_leaving_atom": 117}], "imaginary_modes_counted_as_real_per_cm": ["21i"]}], "net_reaction": {"about": "That bond's reaction with the neutral reagent, between separate molecules in the continuum with no explicit water, each at 1 mol/L but for water, which is pure. Against eight measured equilibria, ωB97M-V's net reactions are 28 kJ/mol (109%) too favourable for the four in which HF replaces a borate's OH, and 6 (47%) off on average for the rest. Against the NBS tables (Wagman et al., J. Phys. Chem. Ref. Data 11, Suppl. 2, 1982), ωB97M-V in SMD hydrates a lone HF 14 kJ/mol (43%) too weakly, and a water 4 kJ/mol (16%) too strongly, which by itself makes the side with HF too high.", "smiles": "F + [F][GeH]([GeH3])[GeH3] >> [F][GeH]([F])[GeH3] + [GeH4]", "free_energy_at_25_C_kJ_per_mol": {"ωB97M-V": -42.8, "PBE0-D3(BJ)": -28.5, "r²SCAN-D4": -42.4, "LC-ωPBE-D3(BJ)": -37.6, "CCSD(T)": -32.8, "ωB97M-V in C-PCM": -38.4}, "energy_without_thermal_terms_by_ωB97M-V_kJ_per_mol": -34.3}, "other_saddles_or_held_points": {"about": "These are the structures' own B3LYP-D4 energies, with no thermal terms, above the reactants' complex. None is on the paths above.", "list": [{"between": ["the reactants' complex", "intermediate 3"], "is_a_saddle": false, "energy_kJ_per_mol": 12.8, "changing_bonds_ang": ["Ge–O 3.46"]}, {"between": ["intermediate 3", "a side reaction's product"], "is_a_saddle": true, "energy_kJ_per_mol": 40.7, "changing_bonds_ang": ["F–Ge 2.93", "F–H 1.02", "F–H 1.42", "O–H 1.33", "O–H 1.04", "O–H 1.11", "O–H 1.02", "O–H 1.40"]}, {"between": ["the reactants' complex", "intermediate 2"], "is_a_saddle": true, "energy_kJ_per_mol": 142.8, "changing_bonds_ang": ["Ge–Ge 3.55", "Ge–F 1.83", "O–H 1.04", "O–H 1.51"]}]}, "starts_in_the_search": 8626, "series": ["Ge(GeH₃)–GeH₃, with H or F on the centre, in which what changes is the number of F groups on the centre", "GeH(GeH₃)F–GeH₃ with each etchant"], "structures_ang": {"the separate cluster": ["F 1.054 2.004 -0.626", "Ge 0.324 0.703 0.434", "Ge -2.019 0.605 -0.248", "Ge 1.699 -1.270 0.008", "H 0.530 1.302 1.844", "H -2.104 0.180 -1.725", "H -2.745 -0.435 0.626", "H -2.685 1.982 -0.069", "H 3.180 -0.958 0.292", "H 1.537 -1.699 -1.462", "H 1.228 -2.412 0.928"], "the reactants' complex": ["F -1.050 0.051 2.203", "Ge -2.087 0.595 0.774", "Ge -0.587 1.988 -0.566", "Ge -2.904 -1.496 -0.187", "F 3.089 0.484 1.450", "O 1.082 -1.463 -1.095", "O 1.310 -1.114 1.559", "O 2.953 0.559 -1.323", "H -3.174 1.396 1.524", "H -1.298 3.309 -0.913", "H -0.219 1.251 -1.865", "H 0.685 2.281 0.248", "H -3.470 -2.395 0.927", "H -1.757 -2.224 -0.908", "H -4.016 -1.162 -1.199", "H 2.305 -0.199 1.534", "H 0.209 -1.145 -1.375", "H 1.706 -0.725 -1.303", "H 0.476 -0.692 1.861", "H 1.156 -1.327 0.595", "H 3.082 0.648 -0.355", "H 2.511 1.381 -1.586"], "saddle 1": ["F -3.413 -0.107 -1.967", "Ge -2.077 0.120 -0.643", "Ge -0.517 -1.566 -1.458", "Ge -1.599 2.480 -1.009", "F -0.530 0.391 1.078", "O 1.760 1.226 0.493", "O 2.839 -0.827 1.193", "O 0.611 -1.724 2.088", "H -2.984 -0.256 0.542", "H -0.903 -1.997 -2.889", "H -0.528 -2.819 -0.557", "H 0.916 -1.002 -1.487", "H -0.143 2.647 -1.489", "H -2.536 3.072 -2.083", "H -1.773 3.283 0.296", "H 1.813 1.357 -0.467", "H 0.794 0.962 0.691", "H 2.014 -1.294 1.595", "H 3.467 -0.665 1.918", "H 2.407 0.177 0.831", "H 0.078 -0.959 1.731", "H 0.303 -2.499 1.591"], "intermediate 1": ["F -3.397 -0.091 -1.984", "Ge -2.074 0.112 -0.633", "Ge -0.535 -1.592 -1.451", "Ge -1.576 2.466 -1.014", "F -0.569 0.340 1.083", "O 1.739 1.306 0.519", "O 2.825 -0.824 1.199", "O 0.652 -1.708 2.050", "H -3.015 -0.256 0.527", "H -0.920 -2.017 -2.885", "H -0.561 -2.847 -0.553", "H 0.906 -1.045 -1.475", "H -0.147 2.612 -1.575", "H -2.561 3.078 -2.033", "H -1.663 3.271 0.299", "H 1.776 1.487 -0.434", "H 0.796 1.007 0.701", "H 1.958 -1.292 1.596", "H 3.455 -0.679 1.927", "H 2.463 0.123 0.871", "H 0.084 -0.956 1.702", "H 0.363 -2.496 1.563"], "saddle 2": ["F 0.143 -2.639 -2.939", "Ge 0.240 -1.954 -1.257", "Ge 1.303 0.219 -1.602", "Ge 0.554 -1.492 2.043", "F -1.559 -1.827 -1.066", "O 0.526 2.989 0.814", "O -1.175 1.068 1.085", "O -2.624 0.679 -0.984", "H 0.650 -3.196 -0.460", "H 2.177 0.072 -2.859", "H 2.143 0.567 -0.369", "H 0.179 1.235 -1.831", "H 0.817 -0.896 3.495", "H 0.041 -2.921 2.507", "H 2.052 -1.911 1.730", "H -2.318 1.200 -1.745", "H 0.697 3.431 1.662", "H 1.387 2.634 0.537", "H -0.495 1.823 0.963", "H -0.646 0.195 1.225", "H -1.743 0.966 0.231", "H -2.350 -0.242 -1.180"], "intermediate 2": ["F 1.219 -2.248 1.563", "Ge -0.423 -1.833 2.186", "Ge -1.930 -1.391 0.311", "Ge 0.479 0.092 -2.823", "F 0.000 -0.246 2.959", "O 2.324 -0.234 -0.064", "O 1.202 1.512 1.307", "O -0.402 2.705 -0.296", "H -0.590 -2.768 3.391", "H -1.576 0.005 -0.203", "H -3.351 -1.464 0.883", "H -1.667 -2.489 -0.723", "H 0.872 0.521 -4.315", "H -0.515 1.345 -2.616", "H -0.698 -0.893 -3.268", "H 0.696 0.996 1.979", "H 1.834 -0.220 -0.943", "H 2.045 -1.064 0.372", "H 1.710 0.782 0.710", "H 0.524 1.987 0.695", "H -1.319 2.727 0.021", "H -0.434 2.181 -1.127"], "saddle 3": ["F -0.069 -1.199 2.873", "Ge -0.545 -2.416 1.619", "Ge -2.008 -1.322 -0.007", "Ge 0.813 0.939 -2.702", "F 1.085 -2.644 0.868", "O 2.206 -0.256 0.011", "O 1.036 1.023 1.701", "O -0.816 2.333 0.373", "H -0.740 -3.701 2.434", "H -2.932 -0.405 0.803", "H -2.782 -2.438 -0.717", "H -1.082 -0.552 -0.951", "H 1.437 1.919 -3.799", "H -0.360 1.958 -2.284", "H -0.102 0.125 -3.726", "H 0.585 0.349 2.255", "H 1.828 0.047 -0.890", "H 1.898 -1.178 0.146", "H 1.631 0.401 0.859", "H 0.311 1.541 1.226", "H -0.759 3.295 0.487", "H -0.635 2.182 -0.579"], "the products' complex": ["F -1.113 1.487 2.759", "Ge -0.329 1.143 1.122", "Ge -0.604 -1.277 1.031", "Ge 3.471 -0.661 1.128", "F -1.648 2.029 0.246", "O -3.376 0.565 -1.340", "O -1.154 -0.413 -2.619", "O 0.516 1.061 -1.096", "H 0.871 2.077 1.270", "H -0.451 -1.817 2.462", "H -2.020 -1.551 0.500", "H 0.458 -1.875 0.101", "H 3.257 0.065 -0.213", "H 3.475 -2.180 0.892", "H 4.820 -0.226 1.728", "H -2.015 -0.113 -2.234", "H 2.334 -0.294 2.097", "H -2.863 1.105 -0.704", "H -1.182 -0.142 -3.549", "H -3.791 -0.124 -0.798", "H 1.390 0.638 -1.082", "H -0.045 0.501 -1.700"], "saddle 4": ["F 0.589 -2.583 1.539", "Ge 0.836 -1.142 0.502", "Ge -0.339 -1.422 -1.625", "Ge -2.483 -0.743 1.608", "F 2.597 -1.444 0.120", "O 3.273 1.136 -0.770", "O -1.052 1.916 0.717", "O 0.725 2.030 -1.073", "H 0.945 0.036 1.472", "H 0.743 -1.380 -2.716", "H -1.024 -2.793 -1.570", "H -1.348 -0.284 -1.787", "H -4.003 -0.324 1.767", "H -2.718 -2.103 0.837", "H -2.265 -1.342 3.056", "H 3.747 1.621 -0.077", "H 1.646 1.685 -0.925", "H 3.255 0.210 -0.460", "H -1.453 0.925 0.962", "H -1.798 2.442 0.375", "H -0.315 1.890 -0.024", "H 0.442 1.671 -1.928"], "intermediate 3": ["F -0.273 -2.257 0.703", "Ge -0.673 -0.392 0.585", "Ge -0.602 -0.228 -1.848", "Ge -2.835 -0.314 1.705", "F 3.077 -0.075 -0.230", "O 1.737 2.392 -0.299", "O 2.231 -2.360 -0.196", "O -0.846 2.113 0.556", "H 0.549 0.049 1.403", "H 0.827 0.030 -2.358", "H -1.112 -1.557 -2.443", "H -1.519 0.917 -2.318", "H -3.816 0.513 0.853", "H -3.391 -1.741 1.875", "H -2.698 0.345 3.091", "H 2.706 -1.016 -0.199", "H 1.802 2.676 -1.224", "H 2.136 1.498 -0.286", "H 1.314 -2.417 0.172", "H 2.782 -2.918 0.377", "H 0.061 2.314 0.212", "H -1.455 2.428 -0.130"]}, "run_times": ["search by a learned potential (OrbMol-v2) plus a model of solvation, 3 runs (11 to 22 atoms): 69 to 1,146 s each on 16 vCPUs (AMD EPYC).", "convergence of saddles, with the descents to their ends, by B3LYP-D4 in C-PCM water, in PySCF, 8 runs (22 atoms): 73 to 860 s each on 8 vCPUs (AMD EPYC, Intel Xeon).", "relaxation of the lowest candidates by B3LYP-D4 in C-PCM water, in PySCF, 6 runs (22 atoms): 45 to 679 s each on 8 vCPUs (AMD EPYC).", "vibrations by B3LYP-D4 in C-PCM water, in PySCF, 9 runs (22 atoms): 561 to 866 s each on 16 vCPUs (AMD EPYC, Intel Xeon).", "def2-TZVPD single points in PySCF, in four functionals in SMD water, and in ωB97M-V also in C-PCM and a vacuum, 15 runs (2 to 22 atoms): 11 to 1,066 s each on 4 vCPUs (AMD EPYC, Intel Xeon).", "relaxation of the lowest candidates by B3LYP-D4 in C-PCM water, in PySCF, 5 runs (2 to 11 atoms): 12 to 118 s each on 4 vCPUs (AMD EPYC).", "vibrations by B3LYP-D4 in C-PCM water, in PySCF, 5 runs (2 to 11 atoms): 7 to 311 s each on 4 vCPUs (AMD EPYC).", "search by a learned potential (OrbMol-v2) plus a model of solvation, 3 runs (2 to 8 atoms): 11 to 19 s each on 4 vCPUs (AMD EPYC)."]}